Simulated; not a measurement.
{"formula": "Cs2LiVO4", "space_group": "Cmc2_1", "property": "spontaneous polarisation and its reversal", "method": {"name": "r²SCAN, by the Berry phase along a path from a relaxed non-polar structure, at 0 K", "program": "The DFT code, with our own scripts for that structure, the path, the branch and the barrier", "known_error": "The error of these figures isn't known, since our tests against measurement counted no such run."}, "notes": ["Of three far references that were found, DFT was given only the one that a learned potential, PET-OMat, chose after relaxing each itself. No value here is the potential's.", "References were sought only in the crystal's primitive cell. An antipolar order that needs a larger cell wasn't tried, and could lie far lower, even below the crystal.", "The search can miss a real ferroelectric, as in our tests it did NaNO₂, which reverses by turning its groups.", "The remaining notes are on the crystal's structure and ground state.", "In a chromate or an alkali metal's vanadate, the gap in r²SCAN can be too wide, as four were by 15 to 23% in our tests."], "caution": "Some of these results are doubtful; see the notes after them.", "values": {"spontaneous_polarisation_μC_per_cm2": null, "switching_barrier_upper_bound_meV_per_atom": null, "polar_well_depth_upper_bound_meV_per_atom": null, "ideal_switching_field_upper_bound_MV_per_cm": null}, "structure": {"cell": {"a": 6.029, "b": 12.244, "c": 8.2}, "sites": [["Cs", "4a", 0, 0.0704, 0], ["Cs", "4a", 0, 0.3935, 0.1363], ["Li", "4a", 0, 0.2044, 0.4144], ["V", "4a", 0, 0.2999, 0.6961], ["O", "4a", 0, 0.1629, 0.6508], ["O", "4a", 0, 0.3612, 0.5084], ["O", "8b", 0.2344, 0.3356, 0.8021]], "relaxed_in": "r²SCAN", "starting_structure": "a measured one from the Crystallography Open Database"}, "ground_state": {"method": "r²SCAN", "program": "dft", "energy_above_hull_meV_per_atom": 0, "magnetic_order": "none"}, "notes_on_the_results": {"notes": ["This run failed a check, so its figures are only in these notes, as calculated, and aren't given as values. The route that was found is so long and so high that it says little of the crystal's own polarisation.", "The polarisation came out as 1.0 μC/cm², along −c. The polarisation is the change from the reference, a non-polar structure halfway to the reversed crystal, on the one branch that the Berry phase follows over 11 points of a path from there to the crystal, which are interpolated and not relaxed. It is the charge that this route carries, and one that moves other atoms, or turns whole molecules, can give another size or the opposite sign.", "Relaxed with its symmetry held, the reference has space group P-1, and came out 146 meV per atom above the crystal.", "With its own axes and origin, it has a = 6.697 Å, b = 6.951 Å, c = 8.624 Å, alpha = 80.48°, beta = 84.97° and gamma = 62.49°, with Cs at 1a (0, 0, 0), Cs at 1b (0, 0, 0.5), Cs at 2i (0.2371, 0.3785, 0.2608), Li at 1d (0.5, 0, 0), Li at 1h (0.5, 0.5, 0.5), V at 2i (0.3591, 0.2881, 0.7513), O at 2i (0.2246, 0.2278, 0.6244), O at 2i (0.2424, 0.2745, 0.9353), O at 2i (0.3473, 0.5437, 0.6814) and O at 2i (0.3668, 0.91, 0.2245).", "From the reference to the crystal, the crystal's sites move along the polarisation by Cs1 −0.49, Cs2 +0.45, Li +0.22, V −0.04, O1 +0.33, O2 +0.22 and O3 −0.27 Å, measured from the mean of the O atoms. The largest shift in any direction is 1.62 Å, of Li.", "Barrier to reversal: at most 216 meV per atom, at 58% of the way from the crystal to the reference. The points between the two are interpolated and not relaxed, so the hump may be far smaller or absent on a better path, and another route could be easier. Without the hump, the barrier would be the reference's own height.", "No switching field is given, since the polarisation, as interpolated over 8 even steps, grows only slowly along part of the path, or falls there.", "The path has a gap at every point that was calculated, and the reference's is 4.29 eV.", "The search found only far references, which take a large shear, or a shift of over 1.2 Å for some atom or 0.56 Å as a root mean square. A real crystal may well not switch by so long a route."]}, "run_times": {"this_property": ["The learned potential PET-OMat, screening of polarisation-switching paths (16 atoms, 3 paths): 20 s on 4 vCPUs (Intel Xeon).", "r²SCAN relaxation, 2 runs (16 atoms): 7 s (32 k-points, 2 steps) and 18 s (48 k-points, 10 steps) on 16 vCPUs (AMD EPYC).", "r²SCAN single point (16 atoms, 120 k-points): 17 s on 16 vCPUs (Intel Xeon).", "r²SCAN single point with band energies, 2 runs (16 atoms, 32 k-points): 8 s (bands at 51 k-points) and 12 s (bands at 116 k-points) on 16 vCPUs (AMD EPYC).", "r²SCAN single point with band energies (16 atoms, 32 k-points, bands at 15 k-points): 18 s on 4 vCPUs (Intel Xeon).", "r²SCAN single point with Berry-phase polarisation, 11 runs (16 atoms, 48 k-points): 21 to 51 s each on 4 vCPUs (Intel Xeon), summing to 6.2 min.", "Together these used 44 vCPU-minutes."]}}